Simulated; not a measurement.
{"formula": "KZnF3", "space_group": "Pm-3m", "property": "the electronic and static permittivities, Born charges and optical vibrations at Γ", "method": {"name": "the dielectric response, starting from the crystal as relaxed in B3LYP", "program": "our DFT code", "run_in": "B3LYP", "as_run": ["Our DFT code calculated the response to a field and the vibrations at Γ by perturbation theory in B3LYP, for the relaxed crystal."], "by_quantity": ["birefringence: B3LYP, of the electrons alone, at long wavelengths; in size", "refractive index: B3LYP, of the electrons alone, at long wavelengths"], "in_general": "Perturbation theory gives the electronic permittivity and, except in most magnets, the Born charges. Where it can't take the ground state's functional, another stands in. Harmonic vibrations give the ions' part. Against measurements, r²SCAN's electronic permittivity was typically 5% off (HSE06's 2%), at worst 31% high or 66% low, and the top frequency 3%. Across 120 crystals, r²SCAN's static permittivity was typically 4% off below 20, and 21% above. Our DFT code gives the electrons' response and force constants. A repeat uses VASP. Our own scripts take slopes where runs give only forces or Berry phases, impose symmetry and sum rules, find the modes, and apply Gonze and Lee's formulas."}, "notes": ["Our DFT code calculated the response to a field and the vibrations at Γ by perturbation theory in B3LYP, for the relaxed crystal."], "values": {"electronic_permittivity": 2.18, "static_permittivity": 9.9, "refractive_index": 1.476, "birefringence": 0, "lowest_optical_vibration_at_Γ_in_cm⁻¹": 118, "highest_vibration_at_Γ_without_the_longitudinal_shift_in_cm⁻¹": 390, "highest_vibration_at_Γ_with_the_longitudinal_shift_in_cm⁻¹": 467}, "structure": {"cell": {"a": 4.106}, "sites": [["K", "1a", 0, 0, 0], ["Zn", "1b", 0.5, 0.5, 0.5], ["F", "3c", 0, 0.5, 0.5]], "relaxed_in": "B3LYP", "starting_structure": "a measured one from the Crystallography Open Database"}, "notes_on_the_results": {"notes": ["Electronic permittivity ε∞, with the ions held: 2.18. Well below the gap and above the vibrations, the mean gives a refractive index of 1.476.", "Born charges in e, as means over directions: K +1.18, Zn +2.33, F −1.17 (principal values −1.70, −0.91 and −0.91).", "Static permittivity, with the ions free and the cell held: 9.92. Of the 7.74 that the ions add to the mean, 3.76 comes from the vibration at 118 cm⁻¹ (kinetic energy 75% K and 18% F) and 3.43 from that at 185 cm⁻¹ (54% F and 45% Zn). The polar vibrations' mean frequency, weighted by what each adds and taken over inverse squares, is 144 cm⁻¹.", "Optical vibrations at Γ, without the longitudinal shift, in cm⁻¹: 118* (×3), 151 (×3), 185* (×3), 390* (×3). Those marked * are infrared-active. The lowest one's kinetic energy is 75% K and 18% F, and the highest one's 93% F. With the field that a long polar wave brings, the highest frequency in any direction is 467 cm⁻¹, and that vibration's kinetic energy is 79% F and 18% Zn."]}, "run_times": {"this_calculation": ["Our DFT code, B3LYP DFPT Γ-point phonons with their ground state (5 atoms, 128 k-points): 65 s on 16 vCPUs (AMD EPYC).", "Our DFT code, B3LYP single point (5 atoms, 32 k-points): 3 s on 16 vCPUs (AMD EPYC).", "Our DFT code, B3LYP DFPT permittivity and Born charges with their ground state (5 atoms, 32 k-points): 7 s on 16 vCPUs (AMD EPYC).", "Together these used 20 vCPU-minutes."]}}